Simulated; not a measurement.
{"property": "energy of a planar fault", "host": "RuGa", "host_structure": "B2", "fault": "antiphase boundary on (1 1 2), with a shift of 1/2[1 1 -1]", "series": ["The antiphase boundary on (1 1 2), with a shift of 1/2[1 1 -1] in B2 crystals", "Planar faults in B2 RuGa"], "definition": "The energy is the excess over the perfect crystal, for each unit of the fault's area. As it relaxed, its two sides moved 0.7 Å sideways from the ideal structure's.", "method": "r²SCAN, with plane waves and PAW, in a periodic cell of 40 atoms with no vacuum, and one fault in its 25 Å. The learned potential PET-MAD relaxed 4 shaken starts, and 4 in cells doubled in the plane. r²SCAN relaxed the ideal structure, the potential's lowest and a shake of the best, with the atoms and the cell's third vector free. No atom was added or removed. The plane waves faded out smoothly about a cutoff of 450 eV, with Gaussian smearing of 0.2 eV, and energies are taken to zero width. It was relaxed on 10×8×2 k-points, and its energy is on 19×16×4. The DFT code's search for lower electronic states ran on each final structure, on the coarser mesh, and included magnetic ones. PBEsol, RPBE and LDA repeated it as single points on r²SCAN's structures, at 360, 360 and 360 eV. The structures were scaled by 0.997 for PBEsol, 1.017 for RPBE and 0.989 for LDA, which brings the pure host to that functional's own volume. There is no spin–orbit coupling, and no vibration or temperature. Neighbours are listed out to 3.17 Å, or to 1.22 times the nearest one's distance if that is more.", "known_errors": "This method missed its check against measurements. On 15 faults in eight ordered metals the median error was 41% (57 mJ/m²), 13 were too high, seven of them twofold or more, and only 52 of 75 pairs were in the right order. Cells half as long again moved 14 faults' energies by 1.2 mJ/m² (0.5%) on average, and at most by 9 (2.5%). A search with about three times the starts changed none of 19 boundaries drawn at random. A metal's expansion is an estimate, corrected by the finer mesh's stress and a guessed stiffness, and can differ by 0.05 Å from its relaxed structure's.", "fault_energy_mJ_per_m2": {"r2SCAN": 615, "PBEsol": 597, "RPBE": 501, "LDA": 624}, "agreement": "The methods agree on the sign. They span 123, or 21% of their mean size.", "at_the_fault_r2SCAN": {"energy_for_each_cell_of_the_plane_meV": 846.2, "area_of_that_cell_ang2": 22.03, "on_the_coarser_mesh_mJ_per_m2": 619, "expansion_along_the_normal_ang": 0.08, "nearest_inequivalent_atoms": [{"element": "Ga", "height_ang": -3.1, "neighbours_ang": "1 Ru at 2.566, 3 Ru at 2.593, 1 Ru at 2.601, 1 Ru at 2.630, 2 Ru at 2.667, 2 Ga at 2.963, 1 Ga at 2.973, 1 Ga at 2.988, 2 Ga at 3.043", "bader_charge_e": 0.53}, {"element": "Ru", "height_ang": -3.04, "neighbours_ang": "1 Ga at 2.498, 2 Ga at 2.541, 1 Ga at 2.594, 3 Ga at 2.603, 1 Ga at 2.626, 1 Ru at 2.988, 1 Ru at 3.009, 2 Ru at 3.014, 2 Ru at 3.118", "bader_charge_e": -0.6}, {"element": "Ga", "height_ang": -1.88, "neighbours_ang": "2 Ru at 2.541, 1 Ru at 2.583, 1 Ru at 2.600, 1 Ru at 2.628, 2 Ru at 2.650, 1 Ru at 2.776, 1 Ga at 2.910, 2 Ga at 2.925, 2 Ga at 3.043, 1 Ga at 3.061", "bader_charge_e": 0.48}, {"element": "Ru", "height_ang": -1.67, "neighbours_ang": "2 Ga at 2.543, 1 Ga at 2.583, 1 Ga at 2.628, 1 Ga at 2.648, 2 Ga at 2.667, 1 Ga at 2.762, 1 Ru at 2.794, 2 Ru at 2.871, 1 Ru at 3.103, 2 Ru at 3.118", "bader_charge_e": -0.53}, {"element": "Ga", "height_ang": -0.68, "neighbours_ang": "1 Ru at 2.498, 2 Ru at 2.543, 2 Ga at 2.563, 1 Ru at 2.575, 1 Ru at 2.621, 1 Ru at 2.648, 2 Ga at 2.925, 1 Ga at 2.988, 1 Ga at 3.061", "bader_charge_e": 0.46}, {"element": "Ru", "height_ang": -0.61, "neighbours_ang": "2 Ru at 2.486, 1 Ga at 2.575, 1 Ga at 2.621, 1 Ga at 2.630, 2 Ga at 2.650, 1 Ga at 2.776, 1 Ru at 2.794, 2 Ru at 2.871, 1 Ru at 2.988", "bader_charge_e": -0.3}, {"element": "Ru", "height_ang": 0.68, "neighbours_ang": "2 Ru at 2.486, 1 Ga at 2.575, 1 Ga at 2.621, 1 Ga at 2.630, 2 Ga at 2.650, 1 Ga at 2.776, 1 Ru at 2.794, 2 Ru at 2.871, 1 Ru at 2.988", "bader_charge_e": -0.3}, {"element": "Ga", "height_ang": 0.76, "neighbours_ang": "1 Ru at 2.498, 2 Ru at 2.543, 2 Ga at 2.563, 1 Ru at 2.575, 1 Ru at 2.621, 1 Ru at 2.648, 2 Ga at 2.925, 1 Ga at 2.988, 1 Ga at 3.061", "bader_charge_e": 0.46}, {"element": "Ga", "height_ang": 1.95, "neighbours_ang": "2 Ru at 2.541, 1 Ru at 2.583, 1 Ru at 2.600, 1 Ru at 2.628, 2 Ru at 2.650, 1 Ru at 2.776, 1 Ga at 2.910, 2 Ga at 2.925, 2 Ga at 3.043, 1 Ga at 3.061", "bader_charge_e": 0.48}, {"element": "Ru", "height_ang": 3.11, "neighbours_ang": "1 Ga at 2.498, 2 Ga at 2.541, 1 Ga at 2.594, 3 Ga at 2.603, 1 Ga at 2.626, 1 Ru at 2.988, 1 Ru at 3.009, 2 Ru at 3.014, 2 Ru at 3.118", "bader_charge_e": -0.6}]}, "starts_on_the_coarser_mesh_r2SCAN": [{"start": "the ideal structure", "atoms": 40, "energy_mJ_per_m2": 619, "sideways_move_from_the_ideal_ang": 0.73, "ended": "as the one given"}, {"start": "the potential's lowest", "atoms": 40, "energy_mJ_per_m2": 619, "sideways_move_from_the_ideal_ang": 0.73}, {"start": "a shake of the best", "atoms": 40, "energy_mJ_per_m2": 619, "sideways_move_from_the_ideal_ang": 0.73}], "perfect_crystal_r2SCAN": {"space_group": "Pm-3m (221)", "unstrained_cell_to_which_the_indices_refer": {"a_ang": 2.999, "b_ang": 2.999, "c_ang": 2.999, "alpha": 90.0, "beta": 90.0, "gamma": 90.0}, "bulk_modulus_at_fixed_shape_and_sites_GPa": 225, "atoms": [{"element": "Ru", "neighbours_ang": "8 Ga at 2.597, 6 Ru at 2.999", "bader_charge_e": -0.55}, {"element": "Ga", "neighbours_ang": "8 Ru at 2.597, 6 Ga at 2.999", "bader_charge_e": 0.55}]}, "structure_r2SCAN": {"space_group": "P2_1/m (11)", "cell_ang": [[4.241, 0.0, 0.0], [0.0, 5.194, 0.0], [0.0, -1.595, 24.561]], "atoms_ang": ["Ru 2.120 3.827 0.583", "Ga 2.120 1.231 0.579", "Ru 0.000 2.096 1.807", "Ga 0.000 4.694 1.803", "Ru 2.120 0.364 3.029", "Ga 2.120 2.961 3.033", "Ru 0.000 3.830 4.250", "Ga 0.000 1.232 4.255", "Ru 2.120 2.099 5.479", "Ga 2.120 4.700 5.475", "Ru 0.000 0.380 6.705", "Ga 0.000 2.969 6.698", "Ru 2.120 3.824 7.907", "Ga 2.120 1.214 7.950", "Ru 0.000 2.098 9.175", "Ga 0.000 4.698 9.116", "Ru 2.120 0.266 10.544", "Ga 2.120 2.886 10.332", "Ru 0.000 3.840 11.603", "Ga 0.000 1.266 11.530", "Ru 2.120 3.951 12.896", "Ga 2.120 1.331 12.968", "Ru 0.000 2.331 13.954", "Ga 0.000 -0.289 14.166", "Ru 2.120 0.499 15.323", "Ga 2.120 3.093 15.382", "Ru 0.000 3.967 16.591", "Ga 0.000 1.383 16.549", "Ru 2.120 2.217 17.794", "Ga 2.120 -0.372 17.800", "Ru 0.000 0.498 19.019", "Ga 0.000 3.091 19.023", "Ru 2.120 3.961 20.249", "Ga 2.120 1.365 20.243", "Ru 0.000 2.233 21.470", "Ga 0.000 -0.364 21.466", "Ru 2.120 0.501 22.691", "Ga 2.120 3.097 22.696", "Ru 0.000 3.964 23.915", "Ga 0.000 1.366 23.919"]}, "run_times": ["r²SCAN relaxation of the perfect crystal, in the DFT code (2 atoms): 16 s on 8 vCPUs (AMD EPYC).", "a search of a boundary's structures on the learned potential PET-MAD (40 atoms): 36 s on 16 vCPUs (AMD EPYC).", "r²SCAN relaxation of a fault, with single points of it and of the perfect crystal, in the DFT code (40 atoms): 2,842 s on 16 vCPUs (AMD EPYC 9755).", "PBEsol search for the perfect crystal's volume, in the DFT code (2 atoms): 5 s on 8 vCPUs (AMD EPYC).", "PBEsol single points on r²SCAN's structures, in the DFT code (40 atoms): 556 s on 16 vCPUs (Intel Xeon 6975P-C).", "RPBE search for the perfect crystal's volume, in the DFT code (2 atoms): 6 s on 8 vCPUs (AMD EPYC).", "RPBE single points on r²SCAN's structures, in the DFT code (40 atoms): 478 s on 16 vCPUs (Intel Xeon 6975P-C).", "LDA search for the perfect crystal's volume, in the DFT code (2 atoms): 4 s on 8 vCPUs (AMD EPYC).", "LDA single points on r²SCAN's structures, in the DFT code (40 atoms): 542 s on 16 vCPUs (Intel Xeon 6975P-C)."]}